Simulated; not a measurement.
{"formula": "BaLaFe2O6", "space_group": "P4/mmm", "property": "magnetic ordering temperature, exchange couplings and magnons", "method": {"name": "r²SCAN linear response, with a classical Monte Carlo", "program": "The DFT code and UppASD 6.0.2"}, "notes": ["These values belong to the calculated collinear order, which may well not be the real one, and another order would have others.", "The spins are turned slightly, with all the electrons free to relax, and the energy is mapped on E = −Σ J e·e over pairs of unit vectors, so a positive J favours parallel spins.", "The response leaves out the U with which the crystal was relaxed.", "The model leaves out anisotropy, which can hold a collinear order against a small gain.", "The Curie–Weiss temperature is much rougher than an ordering temperature, and can have the wrong sign where couplings compete.", "A coupling's neighbours are the number of such pairs that an atom of its first site has, on average.", "An element's sites are numbered as they come in the structure.", "The remaining notes are on the crystal's structure and ground state.", "r²SCAN+U can choose the wrong magnetic order, or give one to a crystal that really has none."], "caution": "Some of these results are doubtful; see the notes after them.", "structure": {"cell": {"a": 3.944, "c": 7.843}, "sites": [["Ba", "1a", 0, 0, 0], ["La", "1b", 0, 0, 0.5], ["Fe", "2h", 0.5, 0.5, 0.2504], ["O", "1c", 0.5, 0.5, 0], ["O", "1d", 0.5, 0.5, 0.5], ["O", "4i", 0, 0.5, 0.2696]], "relaxed_in": "r²SCAN+U (U = 2.5 eV on Fe)", "starting_structure": "a guess, made by putting other elements into another crystal's structure, and relaxing or resizing it with learned potentials"}, "values": {"neel_temperature_K": null, "mean_field_temperature_K": null, "curie_weiss_temperature_K": -37, "model_keeps_the_order": false, "magnon_bandwidth_meV": null, "mean_spins_with_what_they_induce_μB": {"Fe": 4.36}, "chief_couplings": [{"pair": "Fe–Fe", "distance_Å": 3.92, "neighbours": 1, "spins": "opposed", "J_meV": -2.2}, {"pair": "Fe–Fe", "distance_Å": 3.92, "neighbours": 1, "spins": "parallel", "J_meV": 1.7}, {"pair": "Fe–Fe", "distance_Å": 3.94, "neighbours": 4, "spins": "parallel", "J_meV": 17.5}, {"pair": "Fe–Fe", "distance_Å": 5.57, "neighbours": 4, "spins": "opposed", "J_meV": -3.1}, {"pair": "Fe–Fe", "distance_Å": 5.57, "neighbours": 4, "spins": "parallel", "J_meV": 2.6}, {"pair": "Fe–Fe", "distance_Å": 5.57, "neighbours": 4, "spins": "parallel", "J_meV": -1.3}, {"pair": "Fe–Fe", "distance_Å": 7.84, "neighbours": 2, "spins": "opposed", "J_meV": -14.7}, {"pair": "Fe–Fe", "distance_Å": 7.89, "neighbours": 4, "spins": "parallel", "J_meV": -13.2}, {"pair": "Fe–Fe", "distance_Å": 8.81, "neighbours": 4, "spins": "opposed", "J_meV": 1.1}, {"pair": "Fe–Fe", "distance_Å": 8.81, "neighbours": 8, "spins": "parallel", "J_meV": 0.6}, {"pair": "Fe–Fe", "distance_Å": 8.81, "neighbours": 4, "spins": "parallel", "J_meV": -0.4}, {"pair": "Fe–Fe", "distance_Å": 11.77, "neighbours": 1, "spins": "opposed", "J_meV": 2.9}, {"pair": "Fe–Fe", "distance_Å": 11.77, "neighbours": 1, "spins": "parallel", "J_meV": -1.2}]}, "ground_state": {"method": "r²SCAN+U", "program": "dft", "energy_above_hull_meV_per_atom": 5, "magnetic_order": "antiferromagnetic"}, "notes_on_the_results": {"notes": ["An oxide or a halide without a gap is often a false metal, whose couplings can be far from the real crystal's.", "In this calculation it is a metal. The moments on O2 (0.12 μB) and O3 (0.19 μB) count as induced, and not as spins. Induced moments are by Hirshfeld's partitioning.", "All of one atom's couplings add up to: Fe +63.8 meV. In such a sum each counts as positive where it favours this order. The model fades them out between 12 and 24 Å, and each sum is of the faded ones, though the chief couplings are given whole. In the model, parallel spins lie 37 meV per spin above this order, with the structure held.", "Cooled in UppASD, the model ends in a spiral or canted state, 19 meV per spin below this order. That gain is 36.9% of the cooled state's energy. In that state the Fe–Fe pairs at 3.94 Å that are parallel in this order have a mean cosine of +0.31, and the Fe–Fe pairs at 7.89 Å that are parallel in this order have a mean cosine of −0.81.", "In a classical Monte Carlo (UppASD) the cooled state orders at 264 K, against 384 K in mean field. Since that state isn't the collinear order that was calculated, neither of its temperatures is given as a value. Couplings from small turns may not hold so far from the calculated order, so they suggest only that turning some spins would lower it.", "The response is on a k-mesh of 400 points, with a smearing of 0.1 eV.", "A metal's distant couplings converge slowly. In our test on 142 metals of up to 16 atoms, by the force theorem, a k-mesh 1.5 times as fine, with the couplings faded out by 36 Å, changed the mean-field temperature by a median 1%. It changed those stiffnesses and magnon speeds that we would give as values by a median 3%, and one in ten by over 14%, and it reversed the order's stability against small turns in 9 of the metals.", "The remaining notes are on the crystal's structure and ground state.", "The Fe ions lie on a symmetry axis and, by a rough count from the net moment, may have their d level partly filled, and no run started from a Jahn–Teller distortion that alternates from ion to ion. So r²SCAN+U could have missed a gap that needs such a distortion, or an order of the orbitals or charges.", "The crystal comes out as a metal with its U, which suits insulators: a U favours moments, and an order of charges or orbitals that would open a gap can be missed."]}, "run_times": {"this_property": ["r²SCAN single point (20 atoms, 64 k-points, spin-polarised, light settings): 23 s on 4 vCPUs (AMD EPYC).", "r²SCAN single point with exchange couplings (20 atoms, 400 k-points, spin-polarised): 6.3 min on 16 vCPUs (Intel Xeon).", "UppASD, classical Heisenberg Monte Carlo temperature scan with the model's ground state (4 spins and 1,896 couplings per cell, supercells of some thousands of spins): 15 min on 2 vCPUs (AMD EPYC).", "Together these used 2.2 vCPU-hours."]}}